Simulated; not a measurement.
{"formula": "BaLa3Cr3TiO12", "space_group": "Pmmm", "property": "electronic permittivity and Born charges", "method": {"name": "HSE06 perturbation theory, with the ions held, on the structure from r²SCAN+U (U = 1 eV on Cr and 1.4 eV on Ti), in its magnetic order", "program": "dft", "known_error": "In our tests of HSE06 on 15 magnetic insulators, beside four in which it gave no value or didn't finish, the electronic permittivity was typically 6% from the measured one, and no crystal's mean error was much over 10%, except in two compounds of Eu, whose values were 20 and 51% too high."}, "notes": ["The indices and the reflectance, at normal incidence, hold well below the gap and above the vibrations, and the polarisability is by Clausius and Mossotti's relation. A single permittivity is a mean over directions, and the single index and the reflectance follow from the mean electronic permittivity. The principal indices are listed lowest first, and the birefringence is their spread.", "Tensors have x along a and y in the plane of a and b, and a Born tensor is that of the atom at its site's listed position, with a row for each direction of the field. An element's sites are numbered in the structure's order.", "The remaining notes are on the crystal's structure and ground state.", "In our tests on oxides, the gap in r²SCAN with a U missed measured ones by 0.5 eV on average, and was about as often too wide as too narrow.", "r²SCAN+U can choose the wrong magnetic order, or give one to a crystal that really has none."], "caution": "Some of these results are doubtful; see the notes after them.", "values": {"electronic_permittivity": 5.19, "refractive_index": 2.28, "principal_refractive_indices": [2.271, 2.273, 2.291], "birefringence": 0.02, "reflectance_below_the_gap": 0.152, "electronic_polarisability_Å3_per_formula_unit": 33.2, "electronic_permittivity_tensor": [[5.17, 0, 0], [0, 5.16, 0], [0, 0, 5.25]], "born_charges_e": [{"site": "Ba", "mean": 2.85, "tensor": [[2.78, 0, 0], [0, 3.06, 0], [0, 0, 2.71]]}, {"site": "La1", "mean": 4.44, "tensor": [[4.34, 0, 0], [0, 4.34, 0], [0, 0, 4.63]]}, {"site": "La2", "mean": 4.39, "tensor": [[4.48, 0, 0], [0, 4.21, 0], [0, 0, 4.48]]}, {"site": "Cr1", "mean": 3.49, "tensor": [[3.44, 0, 0], [0, 3.55, 0], [0, 0, 3.48]]}, {"site": "Cr2", "mean": 3.57, "tensor": [[3.57, 0, 0], [0, 3.72, 0], [0, 0, 3.42]]}, {"site": "Ti", "mean": 6.26, "tensor": [[6.41, 0, 0], [0, 5.66, 0], [0, 0, 6.71]]}, {"site": "O1", "mean": -3.08, "tensor": [[-5.14, 0, 0], [0, -1.95, 0], [0, 0, -2.16]]}, {"site": "O2", "mean": -2.64, "tensor": [[-3.54, 0, 0], [0, -2.09, 0], [0, 0, -2.3]]}, {"site": "O3", "mean": -2.65, "tensor": [[-3.63, 0, 0], [0, -2.2, 0], [0, 0, -2.11]]}, {"site": "O4", "mean": -2.67, "tensor": [[-2.19, 0, 0], [0, -2.95, -0.71], [0, -0.74, -2.88]]}, {"site": "O5", "mean": -2.81, "tensor": [[-2.09, 0, 0], [0, -3.06, 1.16], [0, 1.05, -3.28]]}]}, "structure": {"cell": {"a": 3.905, "b": 5.549, "c": 11.009}, "sites": [["Ba", "1a", 0, 0, 0], ["La", "1c", 0, 0, 0.5], ["La", "2r", 0, 0.5, 0.2565], ["Cr", "1h", 0.5, 0.5, 0.5], ["Cr", "2s", 0.5, 0, 0.2521], ["Ti", "1f", 0.5, 0.5, 0], ["O", "1e", 0, 0.5, 0], ["O", "1g", 0, 0.5, 0.5], ["O", "2q", 0, 0, 0.2608], ["O", "4v", 0.5, 0.2508, 0.376], ["O", "4v", 0.5, 0.2628, 0.1303]], "relaxed_in": "r²SCAN+U (U = 1 eV on Cr and 1.4 eV on Ti)", "starting_structure": "a calculated one from the Materials Project"}, "ground_state": {"method": "r²SCAN+U", "program": "dft", "energy_above_hull_meV_per_atom": 26, "magnetic_order": "antiferromagnetic"}, "notes_on_the_results": {"notes": ["The structure's stability wasn't tested in HSE06. In r²SCAN+U a vibration at Γ is imaginary, at 117i cm⁻¹."]}, "run_times": {"this_property": ["HSE06 single point (40 atoms, 12 k-points, spin-polarised): 2.5 min on 16 vCPUs (Intel Xeon).", "HSE06 DFPT permittivity and Born charges with their ground state (40 atoms, 12 k-points, further k-points of its own for the field's response, spin-polarised): 25 min on 32 vCPUs (Intel Xeon).", "Together these used 14 vCPU-hours."]}}